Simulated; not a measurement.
{"formula": "PdPtZn4", "space_group": "C2/m", "property": "Bader charges", "method": {"name": "r²SCAN, with Bader's analysis of the density", "program": "our DFT code", "known_error": "In our tests on over 100 crystals, our DFT code's and VASP's mean charges of an element differed by 0.01 e in the median, and by about 0.3 e at most, in perchlorates, where our DFT code's match a calculation with all the electrons."}, "notes": ["A Bader charge is not an oxidation state: in a salt it's usually smaller, and in an alloy it also counts how the atoms share the space.", "Our own script averages the atoms' charges, and gives any maximum of the density on a bond between two like atoms of a non-metal or metalloid to those atoms.", "Electrons between the atoms, as in an electride, count as an atom's unless the density has a maximum there.", "The values leave out spin–orbit coupling."], "structure": {"cell": {"a": 8.603, "b": 3.695, "c": 5.598, "beta": 108.95}, "sites": [["Pd", "2a", 0, 0, 0], ["Pt", "2c", 0, 0, 0.5], ["Zn", "4i", 0.3341, 0, 0.6668], ["Zn", "4i", 0.3364, 0, 0.1683]], "relaxed_in": "r²SCAN", "starting_structure": "a calculated one from the Alexandria database"}, "values": {"mean_charges_e": {"Pd": -0.55, "Pt": -0.99, "Zn": 0.38}, "mean_basin_volumes_Å3": {"Pd": 17.0, "Pt": 19.7, "Zn": 11.9}}, "ground_state": {"method": "r²SCAN", "program": "our DFT code", "energy_above_hull_meV_per_atom": 46, "magnetic_order": "none"}, "run_times": {"this_property": ["Our DFT code, r²SCAN single point with Bader charges (6 atoms, 972 k-points): 40 s on 4 vCPUs (AMD EPYC)."]}}